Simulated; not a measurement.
{"material": "amorphous SiO₂/largely crystalline HfO₂ with an oxide layer of Sm, at 10.9×10¹⁴ cations/cm²", "family": "thinner and thicker dipole layers between amorphous silica and largely crystalline hafnia", "design": {"dopant": "Sm", "codopant": null, "share": 50, "cations": 12}, "added_cations_1e14_per_cm2": {"Sm": 10.88}, "method": "Learned potentials made this structure. NEP89 quenched the two films, and PET-MAD relaxed them, and then, with every mass set to 25 u, melted the middle of the stack at 5000 K, held it at 3200 K for 4.5 ps, cooled it to 1400 K in 9 ps and then to 100 K, and relaxed it. r²SCAN in our DFT code at 500 eV (PAW, Γ point, dipole correction) then relaxed it for up to 12 steps, towards 0.12 eV/Å. Atoms tagged 0 stayed where the potentials put them, and those tagged 2 moved as one body. The undoped stacks' and crystalline oxides' values were calculated beforehand in our DFT code, with the same PAW files. A threshold shift is the vacuum step of a blank, which is the same stack with a layer of HfO₂, less this stack's. The learned potential is poor for open 4f shells, so it melted Y in place of Sm, and only the DFT relaxation tells the two apart. There Sm is trivalent, with its 4f electrons held in the core, so their levels are left out of the gap. The blank's layer has as many cations as this one. What HSE06 adds to the blank is taken from a blank with eight. No cell was tested for whether bonds still join the silica to the hafnia.", "check_against_measurements": "At this dose the method failed its check. With La, Al and Y, mean shifts from the blank were 0.37 V off, where predicting no shift gives 0.29, though the three came out in the measured order. From the stack with no layer, which wasn't the check's zero, they were 0.20 V off. The measured values were interpolated or scaled from other doses, and the other elements and quantities are unchecked at this one. No measured shift was compared for Sm.", "limits": "There is no silicon channel, gate metal or fixed charge, and the layer was put at the interface by hand. The potentials have no explicit long-range electrostatics. PET-MAD's energies favour large dipoles more than r²SCAN's do, so it probably exaggerates differences between layers. The slab's free faces can set its gap. The melt's height is fixed by an assumed volume for each oxide, which the added thickness mostly repeats.", "note": "This is one small glass. Its step scatters from glass to glass by 0.6 to 1.2 V, depending on the layer, so only the mean of many is a prediction. A state's shares are as our DFT code divides it among the atoms, and another division would give other shares.", "caution": "Some of these results are doubtful; see the notes after them.", "zero_of_the_shifts": "The blank only adds HfO₂ to HfO₂, which should shift nothing, yet its vacuum step lies 0.41 ± 0.05 V from that of the stack with no layer, for an unknown cause. So the zero of these shifts is unsure by about that much, and those from the blank were mostly more negative than the measured ones.", "threshold_shift_of_all_cells_V": {"mean": -0.687, "standard_error": 0.083, "cells": 125, "mean_from_the_stack_with_no_layer": -0.275}, "r2SCAN": {"vacuum_step_hafnia_less_silica_eV": 0.124, "slab_gap_eV": 3.66, "highest_filled_state_shares": {"Si": 0.0, "O": 0.95, "Hf": 0.05, "Sm": 0.0}, "lowest_empty_state_shares": {"Si": 0.16, "O": 0.69, "Hf": 0.04, "Sm": 0.12}, "threshold_shift_V": -2.374, "largest_force_left_eV_per_angstrom": 0.064, "dopants": {"Sm": {"effective_coordination_number": 5.54, "oxygen_bond_angstrom": 2.332, "share_of_its_oxygens_on_Si": 0.42, "share_of_its_oxygens_on_Hf": 0.56}}, "Si_O_Si_bridges": 40, "oxygens_on_one_Si": 15, "O_O_bonds": 0}, "structure_from_the_learned_potentials": {"cell_angstrom": [10.5, 10.5, 31.0], "elements": "Si O O O O Si Si O O O Si O Si O O Si Si O Si Si O O O O O O O Si O O Si O O O O O O O Si O Si Si O O Si O Si O O O O Si O O O O Si O O O Si O O Si O O Si O O Si Si Si O Hf Hf O O O O O O O O Hf O Hf O O O O O Hf O Hf O Hf O O O O O Hf Hf O O Hf Hf O O O O O Hf Hf O O O O Hf Hf O O O O Hf Hf O O O O Hf Hf O O Hf Hf O Hf Hf O O O Hf O Sm O O Sm O O O O O Sm Sm O Sm Sm O O O O Sm O O Sm O Sm O Sm Sm O Sm O", "tags": "000001011011011100101010101100101100001101100101011011011110000110100100221222121111112221212121122121112212111222111122122112111222222112212211111111111111111111111111111111", "positions_angstrom": [[2.89, 8.423, 6.03], [7.888, 6.806, 6.379], [8.286, 2.009, 7.357], [9.665, 8.575, 5.882], [4.387, 8.602, 5.455], [6.669, 0.41, 13.695], [6.776, 9.222, 8.912], [4.541, 3.77, 10.301], [9.061, 6.3, 11.466], [8.072, 8.752, 8.048], [0.378, 0.153, 13.212], [0.419, 5.18, 10.071], [1.938, 3.24, 7.098], [7.367, 0.097, 9.563], [5.095, 5.271, 14.488], [9.334, 5.418, 10.099], [1.843, 8.073, 8.572], [3.144, 2.26, 6.618], [6.678, 5.617, 14.813], [1.388, 6.0, 6.572], [8.492, 1.727, 11.409], [4.971, 0.527, 5.865], [0.109, 9.188, 13.907], [1.742, 9.541, 5.673], [8.555, 4.032, 10.414], [8.966, 5.626, 8.567], [7.082, 7.087, 15.388], [9.286, 3.09, 11.473], [0.643, 9.047, 8.03], [0.4, 2.81, 6.793], [0.657, 1.067, 10.3], [2.182, 4.626, 6.335], [4.096, 9.105, 11.537], [9.58, 4.011, 12.775], [7.006, 9.18, 5.62], [5.868, 2.868, 6.31], [1.496, 6.551, 8.104], [10.315, 5.756, 6.275], [3.128, 7.758, 11.258], [6.392, 8.302, 10.172], [8.16, 8.385, 6.454], [7.213, 0.861, 10.954], [6.931, 10.341, 12.159], [10.125, 0.452, 6.403], [8.85, 5.644, 6.943], [3.752, 2.831, 13.379], [0.329, 9.528, 6.493], [2.067, 8.167, 10.136], [4.987, 1.571, 8.369], [0.303, 2.698, 10.815], [2.447, 6.944, 12.419], [9.874, 1.693, 7.374], [2.238, 1.015, 10.349], [5.876, 1.775, 10.781], [2.157, 7.042, 5.595], [4.48, 6.824, 10.958], [5.494, 8.092, 11.495], [2.258, 4.134, 11.455], [5.068, 0.136, 13.923], [5.635, 9.435, 7.785], [4.702, 1.822, 6.776], [6.578, 3.609, 8.671], [3.113, 8.473, 7.647], [8.997, 5.581, 12.971], [7.562, 10.001, 14.727], [1.97, 3.516, 8.682], [1.417, 3.931, 10.16], [10.328, 1.296, 8.859], [8.047, 4.34, 6.479], [5.436, 2.755, 9.486], [7.188, 3.207, 7.201], [5.518, 9.542, 6.172], [3.436, 2.137, 23.717], [10.436, 0.667, 25.11], [0.006, 5.296, 16.293], [6.932, 2.137, 23.722], [5.181, 4.624, 25.487], [5.187, 7.066, 25.538], [6.354, 1.695, 16.246], [5.188, 9.874, 25.483], [4.576, 9.308, 19.889], [5.855, 9.287, 17.199], [6.882, 3.107, 18.608], [5.163, 8.052, 18.539], [8.844, 1.22, 17.421], [7.12, 5.006, 18.045], [10.433, 4.665, 23.53], [10.43, 7.388, 23.725], [10.441, 9.916, 23.526], [1.454, 4.981, 17.677], [1.688, 9.871, 25.481], [10.435, 9.417, 21.144], [3.433, 4.666, 23.532], [2.227, 3.189, 18.073], [10.434, 2.14, 23.724], [3.433, 4.447, 21.323], [10.212, 4.47, 20.358], [3.434, 7.386, 23.727], [8.682, 4.624, 25.486], [0.004, 7.525, 20.024], [6.938, 7.384, 23.719], [0.112, 0.672, 18.184], [10.472, 5.977, 21.482], [3.464, 3.655, 19.479], [1.688, 1.813, 25.534], [3.437, 0.667, 25.108], [0.966, 8.015, 18.313], [8.68, 7.069, 25.545], [8.64, 8.929, 21.82], [5.4, 8.2, 22.035], [1.582, 8.695, 21.95], [3.44, 9.911, 23.527], [6.934, 5.918, 25.114], [8.682, 3.254, 24.012], [5.193, 3.338, 21.822], [2.059, 5.967, 21.384], [7.083, 5.055, 20.098], [1.429, 1.551, 16.868], [6.933, 0.669, 25.113], [8.684, 8.504, 24.01], [8.906, 5.66, 17.454], [1.682, 4.621, 25.486], [8.688, 9.877, 25.478], [6.784, 7.79, 19.8], [6.86, 3.079, 20.746], [1.683, 8.502, 24.01], [8.609, 6.295, 21.962], [9.909, 0.715, 20.421], [6.678, 1.137, 20.267], [5.182, 1.818, 25.54], [5.183, 3.256, 24.012], [5.187, 8.502, 24.011], [1.678, 7.063, 25.54], [6.935, 9.914, 23.529], [10.429, 5.917, 25.116], [6.73, 6.562, 21.427], [1.726, 3.178, 21.897], [1.685, 3.255, 24.01], [3.431, 5.916, 25.117], [7.047, 4.37, 15.851], [8.682, 1.817, 25.539], [6.935, 4.662, 23.531], [10.486, 2.654, 21.057], [8.574, 2.941, 21.81], [6.648, 9.758, 21.244], [0.806, 2.36, 19.212], [7.451, 5.34, 13.387], [3.662, 1.004, 12.129], [5.998, 7.856, 12.951], [1.768, 5.237, 14.989], [10.044, 9.319, 17.35], [0.08, 0.151, 11.541], [10.103, 1.328, 14.021], [3.408, 5.826, 16.542], [8.471, 2.156, 15.427], [3.491, 7.667, 15.342], [1.567, 7.366, 14.312], [5.183, 2.965, 15.085], [2.98, 7.5, 18.349], [4.718, 5.979, 21.042], [5.435, 6.087, 17.66], [3.394, 3.406, 16.363], [1.592, 2.632, 14.815], [9.761, 6.351, 14.184], [1.19, 9.737, 19.271], [4.075, 4.774, 12.186], [10.204, 3.474, 15.645], [5.414, 8.624, 15.014], [6.966, 1.999, 13.735], [3.402, 7.831, 21.183], [9.075, 8.483, 15.492], [1.943, 0.638, 13.4], [6.778, 0.859, 18.045], [0.564, 7.311, 16.353]]}, "structure_after_r2SCAN": {"cell_angstrom": [10.5, 10.5, 31.0], "elements": "Si O O O O Si Si O O O Si O Si O O Si Si O Si Si O O O O O O O Si O O Si O O O O O O O Si O Si Si O O Si O Si O O O O Si O O O O Si O O O Si O O Si O O Si O O Si Si Si O Hf Hf O O O O O O O O Hf O Hf O O O O O Hf O Hf O Hf O O O O O Hf Hf O O Hf Hf O O O O O Hf Hf O O O O Hf Hf O O O O Hf Hf O O O O Hf Hf O O Hf Hf O Hf Hf O O O Hf O Sm O O Sm O O O O O Sm Sm O Sm Sm O O O O Sm O O Sm O Sm O Sm Sm O Sm O", "tags": "000001011011011100101010101100101100001101100101011011011110000110100100221222121111112221212121122121112212111222111122122112111222222112212211111111111111111111111111111111", "positions_angstrom": [[2.89, 8.423, 6.03], [7.888, 6.806, 6.379], [8.286, 2.009, 7.357], [9.665, 8.575, 5.882], [4.387, 8.602, 5.455], [6.504, 0.22, 13.62], [6.776, 9.222, 8.912], [4.461, 3.76, 10.186], [8.94, 6.113, 11.423], [8.072, 8.752, 8.048], [0.314, -0.07, 13.047], [0.414, 5.074, 10.095], [1.938, 3.24, 7.098], [7.3, 0.11, 9.538], [4.999, 5.096, 14.472], [9.323, 5.272, 10.068], [1.843, 8.073, 8.572], [3.144, 2.26, 6.618], [6.599, 5.339, 14.73], [1.388, 6.0, 6.572], [8.489, 1.56, 11.429], [4.971, 0.527, 5.865], [-0.032, 8.993, 13.741], [1.742, 9.541, 5.673], [8.637, 3.82, 10.3], [8.966, 5.626, 8.567], [7.014, 6.806, 15.244], [9.307, 2.909, 11.436], [0.643, 9.047, 8.03], [0.4, 2.81, 6.793], [0.66, 0.934, 10.234], [2.182, 4.626, 6.335], [4.149, 8.939, 11.417], [9.522, 3.847, 12.733], [7.006, 9.18, 5.62], [5.868, 2.868, 6.31], [1.496, 6.551, 8.104], [10.315, 5.756, 6.275], [3.17, 7.619, 11.114], [6.498, 8.197, 10.096], [8.16, 8.385, 6.454], [7.148, 0.824, 10.955], [6.708, 10.224, 12.036], [10.125, 0.452, 6.403], [8.85, 5.644, 6.943], [3.68, 2.662, 13.302], [0.329, 9.528, 6.493], [2.006, 8.126, 10.145], [4.987, 1.571, 8.369], [0.347, 2.543, 10.85], [2.641, 6.737, 12.306], [9.874, 1.693, 7.374], [2.232, 0.862, 10.184], [5.906, 1.848, 10.766], [2.157, 7.042, 5.595], [4.468, 6.732, 10.597], [5.504, 7.89, 11.308], [2.242, 3.99, 11.495], [4.928, -0.108, 13.859], [5.635, 9.435, 7.785], [4.702, 1.822, 6.776], [6.578, 3.609, 8.671], [3.113, 8.473, 7.647], [8.847, 5.368, 12.902], [7.481, 9.818, 14.548], [1.97, 3.516, 8.682], [1.426, 3.831, 10.186], [10.328, 1.296, 8.859], [8.047, 4.34, 6.479], [5.426, 2.763, 9.459], [7.188, 3.207, 7.201], [5.518, 9.542, 6.172], [3.143, 1.756, 23.531], [10.142, 0.286, 24.924], [-0.144, 5.058, 16.16], [6.638, 1.755, 23.536], [4.887, 4.243, 25.301], [4.893, 6.684, 25.352], [6.217, 1.295, 16.114], [4.894, 9.492, 25.297], [4.528, 9.129, 19.567], [5.876, 8.84, 16.991], [6.907, 2.834, 18.41], [5.078, 7.719, 18.37], [8.768, 0.752, 17.224], [7.054, 4.745, 17.945], [10.139, 4.283, 23.344], [10.137, 7.007, 23.539], [10.147, 9.534, 23.34], [1.222, 4.715, 17.6], [1.395, 9.49, 25.295], [10.147, 9.037, 21.025], [3.14, 4.284, 23.345], [1.933, 2.865, 17.943], [10.14, 1.758, 23.538], [3.172, 4.115, 21.157], [9.903, 4.118, 20.203], [3.14, 7.004, 23.541], [8.388, 4.243, 25.3], [-0.283, 7.168, 19.925], [6.645, 7.003, 23.533], [0.005, 0.277, 18.091], [10.189, 5.603, 21.363], [3.206, 3.314, 19.301], [1.394, 1.431, 25.347], [3.143, 0.285, 24.922], [0.753, 7.621, 18.26], [8.386, 6.687, 25.359], [8.368, 8.509, 21.665], [5.112, 7.889, 21.824], [1.287, 8.312, 21.797], [3.146, 9.529, 23.34], [6.641, 5.537, 24.928], [8.389, 2.873, 23.826], [4.914, 3.005, 21.649], [1.777, 5.6, 21.162], [6.812, 4.781, 19.945], [1.316, 1.135, 16.792], [6.639, 0.288, 24.927], [8.39, 8.123, 23.824], [8.786, 5.541, 17.301], [1.388, 4.239, 25.3], [8.394, 9.496, 25.292], [6.615, 7.462, 19.642], [6.607, 2.826, 20.584], [1.39, 8.12, 23.824], [8.324, 5.889, 21.831], [9.651, 0.317, 20.236], [6.321, 0.952, 20.092], [4.888, 1.436, 25.354], [4.889, 2.875, 23.826], [4.893, 8.121, 23.825], [1.384, 6.682, 25.353], [6.641, 9.533, 23.343], [10.136, 5.535, 24.929], [6.463, 6.267, 21.3], [1.438, 2.812, 21.705], [1.391, 2.873, 23.824], [3.137, 5.535, 24.931], [7.01, 4.091, 15.727], [8.388, 1.436, 25.353], [6.642, 4.281, 23.345], [10.198, 2.304, 20.889], [8.294, 2.561, 21.644], [6.405, 9.518, 21.073], [0.497, 2.039, 19.048], [7.304, 5.047, 13.263], [3.679, 0.86, 11.982], [5.938, 7.457, 12.738], [1.579, 4.95, 14.803], [9.841, 8.882, 17.398], [0.045, -0.059, 11.372], [10.056, 1.158, 13.786], [3.203, 5.566, 16.532], [8.389, 1.866, 15.316], [3.298, 7.435, 15.264], [1.418, 7.145, 14.122], [5.039, 2.736, 15.104], [2.854, 7.152, 18.341], [4.473, 5.632, 20.873], [5.341, 5.751, 17.497], [3.14, 3.125, 16.27], [1.52, 2.443, 14.622], [9.582, 6.136, 14.121], [1.091, 9.33, 19.19], [4.127, 4.736, 12.191], [10.14, 3.187, 15.682], [5.25, 8.303, 14.836], [6.78, 1.806, 13.604], [3.112, 7.554, 20.853], [8.888, 8.214, 15.455], [1.892, 0.352, 13.22], [6.664, 0.412, 17.936], [0.553, 7.034, 16.254]]}, "notes_on_the_results": {"known_limit": "Where our DFT code holds a lanthanide's 4f shell in the core, it uses pslibrary's PAW files with an added f projector. That projector was set by agreement with VASP, so a repeat in VASP isn't wholly independent. "}, "run_times": ["melt and quench of 2 cells with the learned potential PET-MAD, 64 runs (174 atoms): 2,109 to 6,602 s each on 4 vCPUs (AMD EPYC, Intel Xeon).", "r²SCAN relaxation in our DFT code, 126 runs (174 atoms): 210 to 1,578 s each on 16 vCPUs (AMD EPYC, Intel Xeon).", "HSE06 single point in our DFT code, 4 runs (174 atoms): 785 to 1,140 s each on 16 vCPUs (AMD EPYC, Intel Xeon)."]}